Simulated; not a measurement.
{"film": "amorphous In–Ga–Zn oxide (In:Ga:Zn = 1:3:2)", "defect": "an oxygen vacancy", "method": "Plane-wave PAW DFT in VASP 6.6.1, with the potentials In_d, Ga_d_GW, Zn, O and H, at 450 eV, in a periodic amorphous cell of about 72 metal atoms, made self-consistent at the one k-point (¼, ¼, ¼). Each run begins with a rough one in PBEsol, which in a charged cell gives a BRMIX warning, as it starts from neutral atoms. Every run is a single point at a structure that r²SCAN relaxed in our DFT code, in a cell that a learned potential had quenched. A defect's structure is a minimum from a search about one site. It needn't be the lowest there, nor its charge the stable one. The cell has one defect for about 100 O, and a uniform background cancels any charge. Its O are matched to the perfect film's by the least movement, which also names any vacant site, and a distance from the defect is from the nearest of that site and its H. r²SCAN and LAK are meta-GGAs, and HSE06 is a screened hybrid. A shift is a core electron's binding energy, as XPS sees it, less its element's mean in the perfect cell. An initial-state shift has no hole, and is that of the depth of r²SCAN's 1s level, for the metals too. A shift with the hole comes from the cost in total energy of taking an electron from one atom's O 1s, In 3d, Ga 2p or Zn 2p shell and out of the cell, while the valence electrons relax, without spin, and the atoms and the other core electrons are held. That cost less the 1s level's depth is set against its mean over eight O, or two atoms of that metal, drawn at random from the perfect cell, and the difference is added to the initial-state shift. A defect's cell is aligned with the perfect one on the levels of the half of the atoms that lie furthest from the defect. The atoms described are any hydroxyl's O, the nearest metal to any H on metal and, where electrons are trapped, the nearby metal or pair of metals whose spheres gain most s electrons in r²SCAN. Beside an H, those must also match the metals that hold the electrons in our DFT code. If that leaves no O or no metal, the most changed one is added, which is that within 4 Å whose 1s level the defect moves most, up or down. In, Ga and Zn count as bonded to O within 2.65, 2.35 and 2.5 Å, and to H within 2.45, 2.2 and 2.25, and H to O within 1.3.", "film's_making": "The film is modelled by 8 cubic, periodic and stoichiometric cells of 168 atoms, with no surface and no hydrogen of their own. A learned potential cooled each from a melt, at 10 K/ps from 1,900 to 700 K, at no pressure. r²SCAN relaxed the cells to zero pressure, though a cube keeps a shear stress of about 1 GPa, and aged them: it put a vacancy (neutral, and +2) or a proton at each O, or a hydride beside each metal atom, relaxed, undid that and relaxed again, and kept any form that was over 0.04 eV lower with no O–O or metal–metal bond. A wider search can still find lower ones. A sputtered or ALD film isn't made so, and its structure may differ.", "known_errors": "An initial-state shift can have the wrong sign beside a defect: in our first 450 or so defects, r²SCAN's hole added 0.4 to 1.0 eV at a hydroxyl, and took 0.3 to 1.0 eV from a metal with trapped electrons, 0.2 ± 0.1 from a hydride's metal and 0.1 ± 0.2 from an O beside a vacancy. Beside a charged defect that was alone, with no free carriers, the shifts would be roughly 0.2 eV higher for each positive charge and lower for each negative one, which can be 100% of them, and that isn't added. The few drawn atoms leave the zero of the shifts with a hole unsure by about 0.04 eV, or 8% of a shift of 0.5 eV. In five defects' cells, a cutoff of 600 eV or four k-points moved r²SCAN's shifts by at most 0.01 eV, or 2% of their mean size. Between gases, such shifts were within about 5% of those of PySCF with all electrons, though each metal had only two or three gases. No larger cell was tried, and no second code has repeated a film.", "lab_check": "Against hydroxyls' measured O 1s shifts in eight crystalline hydroxides and oxyhydroxides, r²SCAN's were 14% (0.16 eV) off on average, mostly too small, which passes our bar of 25%. LAK's and HSE06's were 12% off. In amorphous InGaZnO₄, ZnGa₂O₄ and ZnAl₂O₄, seven separations of O 1s from a metal's line, less the same in that metal's own oxide, were 92% (0.23 eV) off in r²SCAN, which misses that bar, though the sources themselves scatter by 0.1 to 0.3 eV. The shifts of metal–metal bonds in GaSe and InSe had the right sign and were 33% too small, but are too few for a test. No shift at a vacancy or a hydride was checked.", "series": "XPS shifts: oxygen vacancies in amorphous In–Ga–Zn oxide (In:Ga:Zn = 1:3:2)", "cell": {"name": "cell 7, site 155", "atoms_with_no_defect": "In12 Ga36 Zn24 O96", "side_Å": 12.93, "film's_density_g/cm³": 5.48}, "charge": "0", "metals_about_the_vacant_site_in_the_perfect_film": "InGa2Zn", "atoms_within_4_Å_of_the_defect_or_described_below,_by_their_numbers_in_this_cell,_xyz_in_Å": "the vacant site: 0.00 0.00 0.00; In 11: -1.56 -0.19 -0.04; Ga 34: 0.63 -1.65 1.01; Zn 49: 0.08 2.02 0.39; Ga 31: 1.50 0.07 -1.67; O 141: 1.75 -1.34 -0.54; O 127: 1.55 1.76 -0.89; O 139: -0.43 -1.32 2.54; O 162: -2.63 0.64 1.60; O 91: -2.70 0.71 -1.52; O 79: 0.28 -3.33 0.33; O 147: 0.76 0.18 -3.31; O 154: -2.75 -2.01 0.18; O 102: -1.47 3.11 0.11; O 153: 1.10 2.77 1.89; Zn 51: -1.48 0.37 3.22; O 92: 2.16 -1.92 2.10; Zn 48: 1.50 -0.37 3.35; O 99: 2.85 0.53 2.31; O 126: -0.47 2.74 -2.62; Zn 66: -2.26 2.66 -1.68; Ga 12: 1.50 -3.40 -1.11; O 163: 0.49 -2.91 -2.60; Zn 71: 3.57 1.57 -0.59; O 94: 3.38 0.22 -2.08", "atoms": [{"line": "O 1s of atom 94", "is": "the most changed O within 4 Å", "neighbours_(and_how_many_O_each_metal_has)": "Ga at 1.93 Å (4 O), Zn at 2.02 Å (4 O), Zn at 2.02 Å (4 O), In at 2.11 Å (4 O)", "from_the_defect_Å": 3.98, "in_the_perfect_film": "Zn at 1.98 Å (4 O), Zn at 2.02 Å (5 O), Ga at 2.03 Å (5 O), In at 2.07 Å (4 O)", "moved_from_there_Å": 0.06, "initial-state_shift_in_r²SCAN_eV": 0.41, "of_which_the_change_from_the_perfect_film_eV": 0.44, "shift_with_the_hole_eV": {"r²SCAN": 0.27, "LAK": 0.24, "HSE06": 0.28}}, {"line": "In 3d of atom 11", "is": "a metal with a share of the trapped electrons", "neighbours": "O at 2.07, 2.13 and 2.18 Å; nearest metal Zn at 2.80 Å", "from_the_defect_Å": 1.58, "in_the_perfect_film": "O at 2.02, 2.04, 2.05 and 2.08 Å; nearest metal Zn at 2.87 Å", "moved_from_there_Å": 0.51, "s_electrons_gained_in_r²SCAN": 0.15, "initial-state_shift_in_r²SCAN_eV": 0.06, "of_which_the_change_from_the_perfect_film_eV": 0.09, "shift_with_the_hole_eV": {"r²SCAN": -0.6, "LAK": -0.59, "HSE06": -0.64}}], "other_atoms_within_4_Å": {"columns": "the atom (and its neighbours), its distance from the defect in Å, its initial-state shift in r²SCAN, and the change in that from the perfect film, in eV", "rows": ["Ga 34 (4 O, was 5 O) 2.03 0.28 0.27", "Zn 49 (3 O, was 4 O) 2.06 0.75 0.59", "Ga 31 (4 O, was 5 O) 2.25 0.25 0.18", "O 141 (Ga3, was Ga3Zn) 2.28 0.20 0.43", "O 127 (Ga2Zn2) 2.51 0.43 0.42", "O 139 (GaZn3, was GaZn2) 2.89 -0.05 0.23", "O 162 (InZn3) 3.14 -0.43 -0.30", "O 91 (InGaZn) 3.18 -0.34 -0.28", "O 79 (Ga2Zn) 3.36 -0.02 0.13", "O 147 (InGa2) 3.40 0.11 0.13", "O 154 (InZn3, was InZn2) 3.41 0.05 -0.04", "O 102 (Zn4) 3.44 -0.29 -0.02", "O 153 (Ga2Zn) 3.53 0.07 0.02", "Zn 51 (5 O) 3.56 0.12 -0.01", "O 92 (Ga2Zn2) 3.58 0.17 -0.24", "Zn 48 (5 O, was 4 O) 3.69 -0.21 -0.20", "O 99 (InGaZn) 3.71 -0.67 -0.10", "O 126 (Ga2Zn) 3.82 -0.25 0.05", "Zn 66 (4 O) 3.88 -0.51 -0.07", "Ga 12 (5 O) 3.88 0.20 0.19", "O 163 (InGa2) 3.93 0.33 0.07", "Zn 71 (4 O) 3.95 0.56 0.17"]}, "initial-state_shifts_in_r²SCAN_of_the_cell's_95_O": {"mean_change_from_the_perfect_film_of_the_15_within_4_Å_eV": 0.06, "greatest_eV": {"here": 0.85, "at_the_same_sites_in_the_perfect_film": 0.91}, "number_over_+0.8_eV": {"here": 2, "at_the_same_sites_in_the_perfect_film": 1}}, "mean_seconds_for_one_hole_on_16_vCPUs,_with_the_last_two_starting_from_r²SCAN's_orbitals": {"the start in PBEsol": 419, "r²SCAN": 544, "LAK": 493, "HSE06": 2648}, "run_times": ["r²SCAN ground state, with core levels and field gradients, in VASP, 2 runs (167 to 168 atoms): 686 to 778 s each on 16 vCPUs (Intel Xeon).", "single points with a core hole in r²SCAN, then LAK, then HSE06, in VASP, 2 runs (167 atoms): 3,093 to 5,119 s each on 16 vCPUs (AMD EPYC).", "LAK ground state, with core levels and field gradients, in VASP (167 atoms): 912 s on 16 vCPUs (AMD EPYC).", "HSE06 ground state, with core levels and field gradients, in VASP (167 atoms): 2,941 s on 16 vCPUs (Intel Xeon)."]}